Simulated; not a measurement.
{"formula": "MgCu2", "space_group": "Fd-3m", "property": "sound speeds, the Debye temperature, and rough estimates of the thermal conductivity", "method": {"name": "Christoffel's equation for sound, starting from the crystal as relaxed in vdW-DF3-opt2", "program": "VASP 6.6.1", "run_in": "vdW-DF3-opt2", "by_quantity": ["Debye temperature, longitudinal speed of sound, transverse speed of sound: vdW-DF3-opt2, from the elastic constants"], "in_general": "The elastic constants, from strained cells in the ground state's own method, give the speeds and the Debye temperature. Cahill's model gives the conductivity of a glass, and Slack's formula a rough one for the crystal, with no scattering calculated and the anharmonicity guessed from Poisson's ratio. In our test on 51 measured crystals, with r²SCAN's elastic constants, Slack's was typically off by a factor of 2.6, either way. The ground state's own program gives the stresses. Our own scripts fit the elastic constants to them, and apply the published formulas.", "as_run": ["The strained cells have a Gaussian smearing of 0.1 eV, on a k-mesh whose supercell is about 100 Å across."]}, "structure": {"origin_choice": 2, "cell": {"a": 6.998}, "sites": [["Mg", "8a", 0.125, 0.125, 0.125], ["Cu", "16d", 0.5, 0.5, 0.5]], "relaxed_in": "vdW-DF3-opt2", "starting_structure": "a measured one from the Crystallography Open Database"}, "values": {"longitudinal_sound_speed_of_a_polycrystal_in_km/s": 4.98, "shear_sound_speed_of_a_polycrystal_in_km/s": 2.54, "Debye_mean_of_the_sound_speeds_in_km/s": 2.83, "highest_sound_speed_in_any_direction_in_km/s": 5.16, "lowest_sound_speed_in_any_direction_in_km/s": 2.2, "acoustic_impedance_of_a_polycrystal_in_MRayl": 29.2, "Debye_temperature_from_the_elastic_constants_in_K": 348, "least_lattice_thermal_conductivity_at_300_K_by_Cahill's_model_in_W/(m_K)": 0.86, "lattice_thermal_conductivity_at_300_K_by_Slack's_formula_in_W/(m_K)": null}, "notes_on_the_results": {"notes": ["Sound, from the elastic constants by VASP's vdW-DF3-opt2: in a polycrystal 4.98 km/s lengthwise and 2.54 in shear, from a bulk modulus of 95.2 GPa, a shear modulus of 37.7 GPa and a density of 5.87 g/cm³. Its acoustic impedance is 29.2 MRayl.", "The three waves' speeds in km/s are 4.76, 2.79 and 2.79 along a. Over all directions they range from 2.20 to 5.16.", "Debye temperature: 348 K, from a mean speed of 2.83 km/s, which is over the single crystal's directions and weights the slowest waves most.", "Cahill's model gives 0.86 W/(m K) at 300 K for the conductivity that its lattice would have as a glass, which is roughly the least that it could have.", "In vdW-DF3-opt2 it is a metal, whose electrons carry and scatter heat, so Slack's estimate is left out.", "The strained cells have a Gaussian smearing of 0.1 eV, on a k-mesh whose supercell is about 100 Å across. A Gaussian smearing of 0.1 eV, as here, can hide a softness that comes from flat bands at the Fermi level, and this calculation tests neither that width nor its k-mesh."]}, "run_times": {"this_calculation": ["The learned potential PET-OMat, finite-difference Hessian to precondition DFT's relaxation, 2 runs (6 atoms): 6 s each on 4 vCPUs (AMD EPYC).", "VASP, vdW-DF3-opt2 relaxation in a fixed cell for the elastic constants, 2 runs (6 atoms, 21×21×21 k-mesh): 34 min (2 steps) and 43 min (3 steps) on 16 vCPUs (Intel Xeon).", "Together these used 21 vCPU-hours."]}}